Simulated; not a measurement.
{"formula": "LaGaN", "space_group": "R-3m", "property": "surface energy and work function", "of": {"face": "(0 1 -1 2)", "termination": "La, with Ga at 0.56 Å beneath it as cut"}, "method": {"name": "r²SCAN on a slab", "program": "dft", "known_error": "In our r²SCAN tests, work functions were 0.2 eV too low on average and up to 0.7 (37 faces of 16 crystals), and five elements' mean surface energies within 21% of measurement; compounds' are untested."}, "notes": ["The surface stress is rough: in our test on one face of a metal, it went from 0.8 to 1.9 N/m with the mesh and the thickness.", "The cut breaks 6.2 La–Ga (3.13 Å), 6.2 La–N (2.54 Å), 3.1 Ga–Ga (2.61 Å) and 3.1 La–La (3.65 Å) bonds per nm², for the two new faces together.", "The slab is bare and stoichiometric. A learned potential (PET-OMat) chose its cut and starting positions, from which r²SCAN relaxed it. A reconstruction may have been missed, and no other thickness was tried."], "caution": "The crystal's structure or ground state is in some doubt; see the notes after the results.", "structure": {"cell": {"a": 4.38, "c": 20.887}, "sites": [["La", "6c", 0, 0, 0.1036], ["Ga", "6c", 0, 0, 0.3183], ["N", "6c", 0, 0, 0.2198]], "relaxed_in": "r²SCAN", "starting_structure": "a guess, made by putting other elements into another crystal's structure, and relaxing or resizing it with learned potentials", "slab": {"atoms": 24, "thickness_A": 14.3, "surface_cell": {"a": 4.38, "b": 7.41, "gamma": 90.0}}}, "values": {"surface_energy_J_per_m2": 1.03, "work_function_eV": 2.68, "tensile_surface_stress_averaged_over_directions_N_per_m": 0.8, "outer_atoms_move_out_from_slab_middle_A": {"La": -0.14}}, "ground_state": {"method": "r²SCAN", "program": "dft", "energy_above_hull_meV_per_atom": 0, "magnetic_order": "none"}, "notes_on_the_results": {"notes": ["The remaining notes are on the crystal's structure and ground state.", "The ground state's bands, in r²SCAN, touch or overlap only slightly, and that functional can close a real gap."]}, "run_times": {"this_property": ["The learned potential PET-OMat, first guess at the structure, which DFT may not use (6 atoms): 5 s on 4 vCPUs (AMD EPYC).", "The learned potential PET-OMat, screening and relaxations of candidate slabs, 3 runs (at most 112 atoms): from 20 s (1 face) to 2.8 min (14 faces) on 16 vCPUs (AMD EPYC), summing to 3.7 min.", "r²SCAN relaxation in a fixed cell, 3 runs (cell with vacuum): from 4 s (12 atoms, 81 k-points, 4 steps) to 35 s (24 atoms, 45 k-points, 5 steps) on 16 vCPUs, summing to 62 s.", "r²SCAN single point, 2 runs (24 atoms, 104 k-points, cell with vacuum): 25 to 62 s each on 16 vCPUs.", "r²SCAN single point, 4 runs: from 33 s (12 atoms, 169 k-points, cell with vacuum) to 2.0 min (6 atoms, 1,976 k-points) on 4 vCPUs (Intel Xeon), summing to 5.5 min.", "Together these used 2.0 vCPU-hours.", "These runs were for 3 cuts of its faces together."]}}